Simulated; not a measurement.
{"formula": "KTlSiS3", "space_group": "C2/m", "property": "Bader charges", "method": {"name": "r²SCAN+rVV10, with Bader's analysis of the density", "program": "our DFT code", "known_error": "In our tests on over 100 crystals, our DFT code's and VASP's mean charges of an element differed by 0.01 e in the median, and by about 0.3 e at most, in perchlorates, where our DFT code's match a calculation with all the electrons."}, "notes": ["Sites are numbered by element in the order of the structure's list, and are given only where an element's atoms differ by 0.05 e or more.", "A Bader charge is not an oxidation state: in a salt it's usually smaller, and in an alloy it also counts how the atoms share the space.", "Our own script averages the atoms' charges, and gives any maximum of the density on a bond between two like atoms of a non-metal or metalloid to those atoms.", "The values leave out spin–orbit coupling.", "The remaining notes are on the crystal's structure and ground state.", "The gap in r²SCAN+rVV10 is typically 20 to 30% too narrow, by our tests."], "structure": {"cell": {"a": 12.579, "b": 6.614, "c": 9.118, "beta": 123.18}, "sites": [["K", "4i", 0.1997, 0, 0.8186], ["Tl", "4i", 0.399, 0, 0.6071], ["Si", "4i", 0.1124, 0, 0.1798], ["S", "4g", 0, 0.2443, 0], ["S", "4i", 0.1064, 0, 0.4035], ["S", "4i", 0.2948, 0, 0.2268]], "relaxed_in": "r²SCAN+rVV10", "starting_structure": "a calculated one from the Open Quantum Materials Database"}, "values": {"mean_charges_e": {"K": 0.85, "Tl": 0.61, "Si": 2.68, "S": -1.38}, "charges_of_unlike_sites_e": {"S1": -1.43, "S2": -1.34, "S3": -1.37}, "mean_basin_volumes_Å3": {"K": 22.0, "Tl": 30.6, "Si": 5.8, "S": 33.4}}, "ground_state": {"method": "r²SCAN+rVV10", "program": "our DFT code", "energy_above_hull_meV_per_atom": 0, "magnetic_order": "none"}, "notes_on_the_results": {"notes": ["The remaining notes are on the crystal's structure and ground state.", "The crystal's relaxation began in space group P-1 with 12 atoms in the primitive cell, and ended within 0.03 Å of the higher symmetry of space group C2/m."]}, "run_times": {"this_property": ["Our DFT code, r²SCAN+rVV10 single point with Bader charges (12 atoms, 140 k-points): 22 s on 16 vCPUs (Intel Xeon)."]}}